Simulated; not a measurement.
{"formula": "IrBi4Br2", "space_group": "C2/m", "property": "orbital make-up of the electronic states", "method": {"name": "r²SCAN+rVV10, with Löwdin's projections of the states", "program": "our DFT code", "known_error": "In our tests on 61 crystals, our DFT code and VASP agreed within 0.05 eV on a centre and 1 point on a share nine times in ten, but another choice of orbitals often changes a share by 10 to 60% of itself, and typically moves a centre by 0.1 eV, or by 0.3 for an early metal's d and 0.7 for a metal's p."}, "notes": ["Our DFT code projects the states on free atoms' orbitals, made orthogonal by Löwdin's method, and our own script averages over energy, so counts and shares are approximate.", "A shell's centre is the mean energy of the middle 80% of its filled states, over all its element's atoms, and its marks are the means around their 10% and 90% points. Its count includes its share of the bonds, so a formally empty shell has one too.", "Energies are from the Fermi level, and states are counted down to −12 eV, or −17 for Bi 6s, Bi 6p and Br 4p. A shell may have gaps between its marks, so its centre is a mean and needn't be a level. Weight in a distant band can pull a mark far out, and the centre too.", "Densities of states are of both spins, and are converged to about 5%, except beside narrow peaks and in dips. Those at the Fermi level are averaged over about 0.1 eV, so beside a steep edge they take in its tail.", "The rest of the states lies in shells that aren't named, such as most elements' outer s, or in no orbital, as between the atoms. Most metals' empty p shells aren't projected on, so their neighbours' counts and shares take in part of that weight.", "These states are calculated without spin–orbit coupling, which would split Bi 6p, Br 4p and Ir 5d.", "The remaining notes are on the crystal's structure and ground state.", "The ground state's two gaps alone don't show whether spin–orbit coupling has inverted the bands."], "caution": "The crystal's structure or ground state is in some doubt; see the notes after the results.", "values": {"filled_shells": {"Ir 5d": {"electrons_per_atom": 8.0, "centre_eV": -3.72, "lower_mark_eV": -5.6, "upper_mark_eV": -2.1}, "Bi 6s": {"electrons_per_atom": 1.9, "centre_eV": -11.41, "lower_mark_eV": -13.2, "upper_mark_eV": -6.0}, "Bi 6p": {"electrons_per_atom": 2.8, "centre_eV": -3.7, "lower_mark_eV": null, "upper_mark_eV": -1.4}, "Br 4p": {"electrons_per_atom": 5.4, "centre_eV": -3.97, "lower_mark_eV": -5.6, "upper_mark_eV": -2.6}}, "states_at_the_fermi_level_per_eV_per_atom": 0.069, "mean_states_per_eV_per_atom_in_ranges_from_the_fermi_level": {"−1.5 to 0 eV": 0.16, "−0.3 to 0 eV": 0.12, "0 to 0.3 eV": 0.16, "0 to 1.5 eV": 0.6}, "shares_at_the_fermi_level_percent": {"Bi 6p": 75, "Ir 5d": 10, "Br 4p": 8, "Bi 6s": 1, "the rest": 6}, "states_at_the_fermi_level_per_eV_per_atom_of_its_element": {"Ir 5d": 0.05, "Bi 6s": 0.001, "Bi 6p": 0.09, "Br 4p": 0.019}}, "structure": {"cell": {"a": 16.258, "b": 6.635, "c": 9.915, "beta": 124.6}, "sites": [["Ir", "4g", 0, 0.2114, 0], ["Bi", "4i", 0.082, 0, 0.2919], ["Bi", "4i", 0.1638, 0, 0.0479], ["Bi", "4i", 0.3408, 0, 0.81], ["Bi", "4i", 0.4443, 0, 0.1625], ["Br", "4i", 0.1011, 0, 0.7062], ["Br", "4i", 0.3033, 0, 0.4142]], "relaxed_in": "r²SCAN+rVV10", "starting_structure": "a calculated one, made by putting other elements into a structure from the Materials Project or the Crystallography Open Database and relaxing it with the learned potential PET-OMat"}, "ground_state": {"method": "r²SCAN+rVV10", "program": "our DFT code", "energy_above_hull_meV_per_atom": 56, "magnetic_order": "none"}, "notes_on_the_results": {"notes": ["Part of Bi 6p lies far down, among the s bands, which pull its lower mark down to −7.9 eV, so that isn't given as a value.", "Within 1.5 eV of the Fermi level the density of states, per eV and atom and averaged over about 0.1 eV, is highest (0.93) at +1.35 eV. Within 1.5 eV of the Fermi level it is lowest (0.028) at −1.15 eV.", "The remaining notes are on the crystal's structure and ground state.", "The crystal's relaxation moved far from the starting structure.", "The ground state's bands, in r²SCAN+rVV10, touch or overlap only slightly, and that functional can close a real gap."]}, "run_times": {"this_property": ["Our DFT code, r²SCAN+rVV10 single point with density of states (14 atoms, 6×6×6 k-mesh, 11×11×11 k-mesh for the density of states): 66 s on 16 vCPUs (AMD EPYC)."]}}